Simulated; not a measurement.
{"formula": "KBa2Os3O12", "space_group": "R-3m", "property": "electric field gradients and quadrupole couplings", "method": {"name": "r²SCAN", "program": "dft", "known_error": "These runs use the DFT code's usual PAW data, as the ground state did."}, "notes": ["The gradients are for atoms at rest. Vzz is the tensor's principal value of largest size. A coupling is the size of eQVzz/h, for the isotope's tabulated quadrupole moment Q (Stone, IAEA, INDC(NDS)-0833, 2021). A site's number counts its element's sites in the structure's order.", "Spin–orbit coupling is left out, which can move the gradients at and beside Os. In our tests it moved some heavy elements' by next to nothing, and Bi's in Bi₂Se₃ by over half.", "We haven't compared a gradient at Os with measurement, so the known error doesn't cover it.", "The gradients are those of the magnetic state, whose order, uneven filling of the orbitals or slight distortion can give a site a gradient or an asymmetry that the structure's symmetry forbids. Where it makes a site's atoms differ, the largest is given. An NQR line leaves out the hyperfine field of that order, which would split it.", "The remaining notes are on the crystal's structure and ground state.", "Without a U, r²SCAN can turn an insulating oxide or halide with moments into a metal.", "r²SCAN can give a metal moments that are too large, or that the real one lacks, and can choose the wrong order."], "caution": "Some of these results are doubtful; see the notes after them.", "values": {"sites": {"K": {"Vzz_1e21_V_per_m2": 0.36, "asymmetry": 0.0, "isotope": "39K", "quadrupole_coupling_size_MHz": 0.525, "highest_NQR_line_MHz": 0.262}, "Ba": {"Vzz_1e21_V_per_m2": -5.67, "asymmetry": 0.0, "isotope": "137Ba", "quadrupole_coupling_size_MHz": 32.4, "highest_NQR_line_MHz": 16.2}, "Os": {"Vzz_1e21_V_per_m2": -16.5, "asymmetry": 0.1, "Vzz_axis": "at 15° to its shortest bond (to O)", "isotope": "189Os", "quadrupole_coupling_size_MHz": 343, "highest_NQR_line_MHz": 172}, "O1": {"Vzz_1e21_V_per_m2": -3.54, "asymmetry": 0.05, "isotope": "17O", "quadrupole_coupling_size_MHz": 2.19, "highest_NQR_line_MHz": 0.657}, "O2": {"Vzz_1e21_V_per_m2": 8.64, "asymmetry": 0.25, "isotope": "17O", "quadrupole_coupling_size_MHz": 5.35, "highest_NQR_line_MHz": 1.58}}}, "structure": {"cell": {"a": 7.257, "c": 16.775}, "sites": [["K", "3a", 0, 0, 0], ["Ba", "6c", 0, 0, 0.3943], ["Os", "9d", 0.5, 0, 0.5], ["O", "18h", 0.1296, 0.8704, 0.7311], ["O", "18h", 0.1358, 0.8642, 0.1443]], "relaxed_in": "r²SCAN", "starting_structure": "a calculated one from the Alexandria database"}, "ground_state": {"method": "r²SCAN", "program": "dft", "energy_above_hull_meV_per_atom": 19, "magnetic_order": "ferromagnetic", "kind_of_order_is_decided_in_this_method": false}, "notes_on_the_results": {"notes": ["Among the atoms of Os, Vzz lies along 3 different directions.", "By Löwdin's projections in the DFT code, Os's d orbitals hold 5.60 electrons, and dxy + dx²−y² − (dxz + dyz)/2 − dz² is +0.58, with z along the axis of Vzz. These counts move charge from anions to cations, so they compare only between sites with like neighbours, and to about 0.03 electron. A positive imbalance makes Vzz more positive, but uneven p orbitals, which aren't counted, often outweigh it.", "At K, Ba, O1 and O2, a coarser mesh of k-points may change the gradient by up to a quarter, or by 0.04 × 10²¹ V/m² where it is small.", "The remaining notes are on the crystal's structure and ground state.", "The magnetic order is undecided, since a rougher run with opposed spins, which are slight within the atomic spheres, ended near or below parallel spins and wasn't followed up."]}, "run_times": {"this_property": ["r²SCAN single point with electric field gradients (18 atoms, 9×9×9 k-mesh, spin-polarised): 89 s on 16 vCPUs (Intel Xeon).", "r²SCAN single point with electric field gradients on a coarser k-mesh as a check (18 atoms, 7×7×7 k-mesh, spin-polarised): 1.8 min on 4 vCPUs (Intel Xeon).", "r²SCAN single point (18 atoms, 7×7×7 k-mesh, spin-polarised): 40 s on 16 vCPUs (Intel Xeon).", "Together these used 42 vCPU-minutes."]}}